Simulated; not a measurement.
{"step": "SiH2Cl2* → SiHCl2* + H*", "covered_by": "I*, 8 in the cell, or 5.9 a nm²", "face": "C54-TiSi₂(111)", "about": "Part of a network of reactions for the thermal atomic layer deposition of TiSi2 on itself. The slab was cut from the crystal at rev-vdW-DF2's lattice (a = 4.805, b = 8.267, c = 8.541 Å), and is 6.9 Å thick, with its lowest 42% of atoms held and Si outermost. In rev-vdW-DF2 it had the lowest surface energy of 26 endings of 9 low-index faces that aren't polar, each in its smallest cell, at chemical potentials midway between those of the film's equilibria with its two neighbouring solids. In rev-vdW-DF2's tests of this slab with Cl, CO and an adatom, a finer k-mesh than the energies' moved an energy of adsorption by up to 0.01 eV (1.1%), a wider cell (where the site was the same) by 0.006 eV (0.5%), and more held layers by 0.04 eV (3.5%), where the percentages are of those energies' mean size. The film is taken to be this form of the crystal, though it may grow in another, or be amorphous.", "method": "Plane-wave PAW DFT in our DFT code. rev-vdW-DF2 made the structures and vibrations, from starts that learned potentials proposed, and r²SCAN+rVV10, optB88-vdW and RPBE are single points on those structures. optB88-vdW is close kin to rev-vdW-DF2, so their agreement shows little. RPBE has no dispersion, so it binds large fragments too weakly, to the slab and to each other. A star marks what is adsorbed. Energies are electronic, with no zero-point energy unless they say so. PET-MAD ran with D3 dispersion. The slab is Ti24Si48, with its lowest 30 atoms held, in a cell of 1.36 nm² by 25 Å, with a dipole correction. Its k-mesh is 2×2 shifted for structures and 3×3 for energies, which are extrapolated from a Gaussian smearing of 0.2 eV. Each energy had a search for lower electronic states. rev-vdW-DF2's also tested for a magnet, and the other methods have spin only where it found one. In a bond or a structure the slab's atoms are marked (s) and the layer's (l), and z is from the slab's highest atom under the layer alone. Atoms count as bonded within 1.22 times the sum of their covalent radii plus 0.1 Å, and hollows of different stacking aren't told apart. Wavenumbers are with the slab held still, so by the reduced mass the stretch of a bond to one of its atoms is too low, by up to about half where that atom is much the lighter. The layer is held still too, so the stretch of a heavy atom's bond to one of its light atoms can be several times too low. The layer's copies are spectators, and whatever the equation names is added to them. Every structure has that same count, which stay whole on the slab but are arranged anew, and its energy is taken against the layer alone, as its own search arranged it, which needn't be the lowest way. What is added can squeeze the spectators into the rest of a small cell, which can cost more than on a wide face at this coverage. Only a metal atom that is added, bare or in a complex, may bond to spectators, and not if one of its ligands is their like. Any other bond to one counts as another species, and so as another step. Whether such a layer would form, or last at a process's temperature, isn't tested here. Each reactant and product is at its lowest found, in a cell of its own with the whole layer. But SiH2Cl2* was sought by landing the free molecule, so a lower form may lie behind a barrier. A path may pass through such a form, and the values still count from the given one.", "the_layer_alone_in_rev-vdW-DF2": {"copies_by_their_bonds": {"I to 1 Si and 1 Ti": 6, "I to 1 Si": 2}}, "search": "The learned potential PET-MAD began 18 scans and 40 guesses with the bonds half made, tried tops in 112 further arrangements of the spectators, and refined the lowest. DFT tried 3 of its lowest paths, and a lower one may exist. Moves between sites, of the spectators too, are taken to be faster than the step.", "known_errors": ["Against 15 barriers of small molecules on Ru, Rh, Ir and NiAl, derived from measurements (three are those of functionals that match molecular beams, one of them RPBE), the mean absolute error was 0.41 eV (46% of the mean size) in rev-vdW-DF2, 0.50 (55%) in r²SCAN+rVV10, 0.35 (39%) in optB88-vdW and 0.16 (18%) in RPBE. On average rev-vdW-DF2 put the 7 from the gas 0.56 eV (77%) too low, the 5 splittings on the surface 0.29 eV (31%) too low and the 3 recombinations 0.28 eV (22%) too high. In rev-vdW-DF2, 29 differences between them of over 0.2 eV (0.87 on average) were 58% off, and 86% had the right sign. So rev-vdW-DF2 missed our pass mark (0.2 eV and 25%, with differences under 50% off and 85% right in sign). RPBE met it. Trends between faces are barely tested. No measured case had a halogen, a precursor or a large ligand, or was on Mo or a silicide.", "That check is of clean faces. Among spectators only two values were checked, water's binding among O on Ru and CO's barrier to burning among O on Rh (with 0.44 of a layer, against the measured 0.5), and the mean absolute error was 0.18 eV (20% of the mean size) in rev-vdW-DF2, 0.33 (37%) in r²SCAN+rVV10, 0.18 (21%) in optB88-vdW and 0.27 (30%) in RPBE. These are too few for a pass.", "A lower arrangement may exist. A fragment that is no step's reactant has seldom had such a start.", "Of 161 random states and tops on covered faces, a search twice as long from another seed found one lower by over 0.1 eV for 29 (18%), by 1.12 eV at most, and only a higher one for 25. It found one for 1 of the 2 that had none.", "In 14 random cases with no spin in the narrower cells, VASP's r²SCAN+rVV10 gave the saddles' heights over their two ends within 0.008 eV of this program's on average (1.0% of their mean size), and 0.04 eV at worst."], "outcome": "The top is a saddle that was converged on DFT's forces, with a negative curvature along its mode. DFT relaxations from its two sides gave the structures before and after it. Those could stop at 0.05 eV/Å, so either may be a shelf and no true minimum.", "top_above_the_reactants_eV": {"covered": {"r²SCAN+rVV10": 1.12, "optB88-vdW": 1.2, "RPBE": 1.57}}, "top_above_the_free_molecule_eV": {"covered": {"r²SCAN+rVV10": 0.7, "optB88-vdW": 0.69, "RPBE": 1.8, "signs": "agree"}}, "top_above_the_products_eV": {"covered": {"r²SCAN+rVV10": 0.79, "optB88-vdW": 0.87, "RPBE": 0.37}}, "reaction_energy_eV": {"covered": {"rev-vdW-DF2": 0.15, "r²SCAN+rVV10": 0.33, "optB88-vdW": 0.34, "RPBE": 1.2, "range": "1.05 eV, 208% of their mean size (0.19 eV without RPBE)", "signs": "agree"}, "clean": {"rev-vdW-DF2": -0.51, "r²SCAN+rVV10": -0.47, "optB88-vdW": -0.53, "RPBE": -0.44}}, "rates": {"about": "By transition-state theory, at kT/h over the highest in free energy of the top and the two sides, with no tunnelling, diffusion or count of equivalent paths. Where two fragments meet, a constant is per site, and is to be multiplied by both coverages. The adsorbate's atoms vibrate harmonically on a rigid slab, with imaginary modes and those under 50 cm⁻¹ raised to that, which understates the entropy of what is loosely bound. They leave out the layer's own vibrations and the entropy of its arrangements.", "°C": [200, 300, 400], "forward": {"rev-vdW-DF2_zero_point_change_to_the_top_eV": -0.07, "rev-vdW-DF2_prefactor_over_the_top_at_300_°C_per_s": "2.9e+11", "log10_rate_constant_per_s": {"rev-vdW-DF2": [-0.4, 1.7, 3.2], "r²SCAN+rVV10": [0.2, 2.2, 3.6], "optB88-vdW": [-0.6, 1.5, 3.0], "RPBE": [-4.5, -1.7, 0.3], "range": [4.7, 3.9, 3.3], "range_without_RPBE": [0.8, 0.7, 0.6]}}, "backward": {"rev-vdW-DF2_zero_point_change_to_the_top_eV": -0.05, "rev-vdW-DF2_prefactor_over_the_top_at_300_°C_per_s": "2.8e+12", "log10_rate_constant_per_s": {"rev-vdW-DF2": [2.0, 3.9, 5.2], "r²SCAN+rVV10": [4.5, 5.9, 6.9], "optB88-vdW": [3.7, 5.3, 6.3], "RPBE": [9.0, 9.6, 10.1], "range": [7.0, 5.7, 4.9], "range_without_RPBE": [2.5, 2.0, 1.7]}}, "from_the_gas": {"about": "Of an ideal gas that is trapped at every collision, and then either leaves or takes this step, on 15 sites a nm². It assumes a free way to where the path begins, which may be a ready hole in the layer, so the real chance may be orders of magnitude lower.", "collisions_per_site_and_s_at_10_Pa": [8000.0, 7300.0, 6700.0], "log10_chance_per_collision_if_the_way_in_is_free": {"rev-vdW-DF2": [-12.4, -10.9, -9.8], "r²SCAN+rVV10": [-11.6, -10.2, -9.2], "optB88-vdW": [-11.5, -10.1, -9.1], "RPBE": [-23.3, -19.9, -17.4], "range": [11.8, 9.8, 8.3], "range_without_RPBE": [0.9, 0.8, 0.7]}}}, "in_rev-vdW-DF2": {"apart": {"SiH2Cl2*": "it lies clear of the slab", "SiHCl2*": "Si to 1 Si", "H*": "H to 1 Si"}, "along_the_path": {"before": {"eV_against_the_top_on_the_structures_mesh": -0.06, "parting_Si2–H3_Å": 1.79, "bonded": "Si to 1 Si and 1 Ti; H to 1 Si and 1 Ti"}, "top": {"eV_against_the_top_on_the_structures_mesh": 0.0, "parting_Si2–H3_Å": 2.17, "bonded": "Si to 1 Si and 1 Ti; H to 1 Si and 1 Ti"}, "after": {"eV_against_the_top_on_the_structures_mesh": -0.37, "parting_Si2–H3_Å": 2.77, "bonded": "Si to 2 Si and 1 Ti; H to 1 Si and 1 Ti"}}, "at_the_top": {"bonds_to_the_slab_Å": {"Si2–Ti(s)": [2.82], "Si2–Si(s)": [2.88], "H3–Si(s)": [1.71], "H3–Ti(s)": [1.83]}, "own_bonds_Å": {"Cl1–Si2": 2.1, "Si2–H4": 1.5, "Si2–Cl5": 2.1}, "bader_charge_e": -0.84, "bader_charges_e": {"Cl1": -0.74, "Si2": 1.83, "H3": -0.55, "H4": -0.64, "Cl5": -0.73}, "work_function_eV": {"the_layer_alone": 4.99, "with_it": 5.27}, "wavenumbers_cm-1": "465i 76 84 96 109 112 194 207 447 475 734 790 1029 1352 2095", "to_the_nearest_spectators_Å": ["H4–I(l) 3.07", "Cl5–I(l) 3.50", "Cl5–I(l) 3.51"], "structure_Å": "Cl1 0.00 0.00 2.43; Si2 0.07 1.88 1.50; H3 -0.16 0.55 -0.20; H4 1.55 2.13 1.53; Cl5 -0.60 3.09 3.09; Ti(s) -0.84 1.96 -1.16; Si(s) 0.46 3.99 -0.42; Si(s) 1.22 0.49 -1.19; I(l) 4.56 1.49 1.55; I(l) -2.84 5.12 1.33; I(l) 1.48 5.40 1.47"}}, "notes": ["On the clean face's lowest proposed path DFT found no saddle, as it only falls towards the products, so there is no top to compare.", "SiH2Cl2* is bound differently on the clean face (Si to 2 Si and 1 Ti; H to 1 Si and 1 Ti), so the two faces' values are of unlike states.", "In RPBE the reactant lies above the free molecule at this structure, so barriers and rates from that state mean little there."], "doubts": ["Some of these results are doubtful; see the notes after them."], "notes_on_the_results": {"doubts": ["SiH2Cl2*, with the layer, moves an atom of the slab by about 1.21 Å, so it doesn't simply lie on the face as that was cut.", "In rev-vdW-DF2 2 of 5 starts of SiH2Cl2* on the clean face didn't stay as they were. The lowest of those became SiHCl2* + H*, 0.19 eV below the given state, which may be short-lived.", "SiHCl2*, with the layer, moves an atom of the slab by about 0.95 Å, so it doesn't simply lie on the face as that was cut.", "In rev-vdW-DF2 1 of 4 starts of SiHCl2* didn't stay as they were. The lowest of those bonded to a spectator, or changed or pushed off one, 0.26 eV above the given state.", "H*, with the layer, moves an atom of the slab by about 1.15 Å, so it doesn't simply lie on the face as that was cut.", "The top, with the layer, moves an atom of the slab by about 0.81 Å, so it doesn't simply lie on the face as that was cut."]}, "run_times": ["a search for a fragment's layers with the learned potential PET-MAD (90 atoms): 1,979 s on 16 vCPUs (AMD EPYC).", "anneals by molecular dynamics, and relaxations with a learned potential, and not DFT (80 atoms): 102 s on one shared H100.", "relaxations with a learned potential, and not DFT (80 atoms): 1 s on one shared H100.", "rev-vdW-DF2 relaxation of a slab in our DFT code, 5 runs (80 atoms): 59 to 98 s each on 16 vCPUs (AMD EPYC).", "rev-vdW-DF2 single point on a slab in our DFT code, with a search for lower electronic states, 4 runs (80 to 85 atoms): 37 to 835 s each on 16 vCPUs (AMD EPYC, Intel Xeon).", "a search for a fragment's poses with the learned potential PET-MAD (77 atoms): 497 s on 16 vCPUs (AMD EPYC).", "a search for a step's saddles with the learned potential PET-MAD, 2 runs (77 to 85 atoms): 532 to 1,511 s each on 16 vCPUs (AMD EPYC, Intel Xeon).", "a search for a fragment's poses among spectators with the learned potential PET-MAD (85 atoms): 383 s on 16 vCPUs (AMD EPYC).", "rev-vdW-DF2 search for a saddle and its ends in our DFT code, with the learned potential PET-MAD choosing the steps (85 atoms): 1,013 s on 16 vCPUs (Intel Xeon).", "r²SCAN+rVV10 single point on a slab in our DFT code, with a search for lower electronic states, 2 runs (80 to 85 atoms): 123 to 140 s each on 16 vCPUs (AMD EPYC).", "optB88-vdW single point on a slab in our DFT code, with a search for lower electronic states, 2 runs (80 to 85 atoms): 43 to 45 s each on 16 vCPUs (AMD EPYC).", "RPBE single point on a slab in our DFT code, with a search for lower electronic states, 2 runs (80 to 85 atoms): 34 to 40 s each on 16 vCPUs (AMD EPYC, Intel Xeon).", "rev-vdW-DF2 force constants of an adsorbate by finite differences in our DFT code (85 atoms): 550 s on 16 vCPUs (AMD EPYC)."]}